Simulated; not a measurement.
{"formula": "YV6Sn2Ge4", "space_group": "P6/mmm", "property": "orbital make-up of the electronic states", "method": {"name": "r²SCAN, with Löwdin's projections of the states", "program": "our DFT code", "known_error": "In our tests on 61 crystals, our DFT code and VASP agreed within 0.05 eV on a centre and 1 point on a share nine times in ten, but another choice of orbitals often changes a share by 10 to 60% of itself, and typically moves a centre by 0.1 eV, or by 0.3 for an early metal's d and 0.7 for a metal's p."}, "notes": ["Our DFT code projects the states on free atoms' orbitals, made orthogonal by Löwdin's method, and our own script averages over energy, so counts and shares are approximate.", "A shell's centre is the mean energy of the middle 80% of its filled states, over all its element's atoms, and its marks are the means around their 10% and 90% points. Its count includes its share of the bonds, so a formally empty shell has one too.", "Energies are from the Fermi level, and states are counted down to −17 eV. A shell may have gaps between its marks, so its centre is a mean and needn't be a level. Weight in a distant band can pull a mark far out, and the centre too.", "Densities of states are of both spins, and are converged to about 5%, except beside narrow peaks and in dips. Those at the Fermi level are averaged over about 0.1 eV, so beside a steep edge they take in its tail.", "The rest of the states lies in shells that aren't named, such as most elements' outer s, or in no orbital, as between the atoms. Most metals' empty p shells aren't projected on, so their neighbours' counts and shares take in part of that weight.", "The d shell of Y is wide enough to take in part of the neighbours' states, so its weight in the filled states and at the Fermi level can be too high.", "These states are calculated without spin–orbit coupling, which would split Sn 5p.", "The remaining notes are on the crystal's structure and ground state.", "r²SCAN puts grey tin, the reference for Sn, about 0.1 eV per atom too far below white tin, the metal (against the real difference in Mehl et al., arXiv:2010.07168). So a metal's formation energy can be about 0.1 eV too high for each Sn atom, as our fit to measured intermetallics also finds, with a wide scatter. That changes its energy above the hull only where elemental Sn is a competing phase."], "structure": {"cell": {"a": 5.34, "c": 8.587}, "sites": [["Y", "1a", 0, 0, 0], ["V", "6i", 0.5, 0, 0.248], ["Sn", "2e", 0, 0, 0.3384], ["Ge", "2c", "1/3", "2/3", 0], ["Ge", "2d", "1/3", "2/3", 0.5]], "relaxed_in": "r²SCAN", "starting_structure": "a calculated one from the Open Quantum Materials Database"}, "values": {"filled_shells": {"Y 4d": {"electrons_per_atom": 2.4, "centre_eV": -2.37, "lower_mark_eV": -7.7, "upper_mark_eV": -0.5}, "V 3d": {"electrons_per_atom": 4.0, "centre_eV": -1.51, "lower_mark_eV": -4.1, "upper_mark_eV": -0.4}, "Sn 5s": {"electrons_per_atom": 1.3, "centre_eV": -7.56, "lower_mark_eV": -10.0, "upper_mark_eV": -3.9}, "Sn 5p": {"electrons_per_atom": 2.9, "centre_eV": -2.74, "lower_mark_eV": -6.8, "upper_mark_eV": -0.8}, "Ge 4s": {"electrons_per_atom": 1.4, "centre_eV": -8.76, "lower_mark_eV": -10.6, "upper_mark_eV": -5.0}, "Ge 4p": {"electrons_per_atom": 2.9, "centre_eV": -3.09, "lower_mark_eV": -6.3, "upper_mark_eV": -1.1}}, "states_at_the_fermi_level_per_eV_per_atom": 0.26, "mean_states_per_eV_per_atom_in_ranges_from_the_fermi_level": {"−1.5 to 0 eV": 1.01, "−0.3 to 0 eV": 0.5, "0 to 0.3 eV": 0.26, "0 to 1.5 eV": 0.68}, "shares_at_the_fermi_level_percent": {"V 3d": 83, "Sn 5p": 5, "Ge 4p": 4, "Y 4d": 3, "Ge 4s": 1, "Sn 5s": 1, "the rest": 3}, "states_at_the_fermi_level_per_eV_per_atom_of_its_element": {"Y 4d": 0.1, "V 3d": 0.48, "Sn 5s": 0.009, "Sn 5p": 0.092, "Ge 4s": 0.005, "Ge 4p": 0.037}}, "ground_state": {"method": "r²SCAN", "program": "our DFT code", "energy_above_hull_meV_per_atom": 69, "magnetic_order": "none"}, "notes_on_the_results": {"notes": ["Within 1.5 eV of the Fermi level the density of states, per eV and atom and averaged over about 0.1 eV, is highest (1.61) at −1.00 eV. It stays above half of that from −1.63 to −0.38 eV, which reaches beyond those 1.5 eV. Within 1.5 eV of the Fermi level it is lowest (0.22) at +0.10 eV."]}, "run_times": {"this_property": ["Our DFT code, r²SCAN single point with density of states (13 atoms, 256 k-points, 1,568-point k-mesh for the density of states): 27 s on 16 vCPUs (Intel Xeon)."]}}